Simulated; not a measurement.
{"formula": "Gd3ReO8", "space_group": "P2_1/c", "property": "band gap", "method": {"name": "HSE06, without phonons or spin–orbit coupling, but for the values that name the coupling", "program": "dft", "known_error": "In our tests on 25 oxides of early transition metals to which it gave 2 to 4 eV, HSE06 missed the measured gap, mostly an edge of absorption, by 0.4 eV on average, and was usually too wide."}, "notes": ["That is with the moments along c, and is only an estimate, since a magnet's band edges may be other states in the two methods.", "Coordinates of k are in the reciprocal axes of the conventional cell.", "The remaining notes are on the crystal's structure and ground state.", "r²SCAN can choose the wrong magnetic order, or give one to a crystal that really has none."], "caution": "The crystal's structure or ground state is in some doubt; see the notes after the results.", "values": {"band_gap_eV": 3.03, "gap_type": "indirect", "valence_top_at": "Γ", "conduction_bottom_at": "zone-boundary point k = (0.5, 0, 0)", "least_direct_gap_eV": 3.08, "least_direct_gap_at": "Γ", "band_gap_with_spin_orbit_eV": 2.97}, "structure": {"cell": {"a": 7.292, "b": 6.059, "c": 14.582, "beta": 111.15}, "sites": [["Gd", "4e", 0.0962, 0.2412, 0.2012], ["Gd", "4e", 0.1611, 0.2016, 0.4455], ["Gd", "4e", 0.3939, 0.6892, 0.3334], ["Re", "4e", 0.3211, 0.7452, 0.0903], ["O", "4e", 0.0892, 0.6966, 0.9815], ["O", "4e", 0.1468, 0.0279, 0.8413], ["O", "4e", 0.1688, 0.6505, 0.1693], ["O", "4e", 0.1867, 0.528, 0.827], ["O", "4e", 0.2497, 0.0417, 0.0957], ["O", "4e", 0.3771, 0.051, 0.5895], ["O", "4e", 0.4699, 0.2047, 0.7885], ["O", "4e", 0.4748, 0.699, 0.5205]], "relaxed_in": "r²SCAN", "starting_structure": "a measured one from the Crystallography Open Database"}, "ground_state": {"method": "r²SCAN", "program": "dft", "energy_above_hull_meV_per_atom": 0, "band_gap_eV": 2.09, "band_gap_with_spin_orbit_eV": 2.03, "magnetic_order": "antiferromagnetic", "kind_of_order_is_decided_in_this_method": false}, "notes_on_the_results": {"notes": ["The gap with spin–orbit coupling is HSE06's, less the 0.06 eV that the coupling takes from the gap in r²SCAN on this structure.", "The remaining notes are on the crystal's structure and ground state.", "Learned potentials relaxed some other structures of this formula and put them higher, and DFT didn't calculate them, so one may still be lower.", "The magnetic order is undecided, since the lowest states are too close to rank with confidence."]}, "run_times": {"this_property": ["HSE06 single point with band energies (48 atoms, 12 k-points, bands at 7 k-points, spin-polarised): 98 s on 32 vCPUs (AMD EPYC)."]}}